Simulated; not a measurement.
{"formula": "ScRh3Si7", "space_group": "R-3c", "property": "dilute substitutional solute", "of": {"solute": "B", "on_the_site_of": "Si"}, "method": {"name": "r²SCAN supercell, relaxed in a fixed cell and corrected for its strain", "program": "dft", "known_error": "In pure non-magnetic metals, plain r²SCAN missed 22 measured heats of solution by 0.13 eV on average and up to 0.5, 32 changes of volume by 0.6 Å³ and up to 3.8, with transition metals' the worst, and 18 bindings with a vacancy by 0.07 eV and up to 0.2, and all three heats at saturation were 0.3 to 0.7 eV too high; no compound was checked."}, "notes": ["One atom of B took the place of one of Si in a supercell of 88 atoms that repeats every 10.9 Å, and the atoms were relaxed in the fixed cell. Each of two unlike sites was calculated.", "An element's sites are numbered in the order in which the structure lists them."], "values": {"replaces": "Si", "site": ["Si", "36f", 0.0115, 0.2016, 0.1366], "heat_of_solution_from_its_element_eV": 1.08, "chemical_potential_of_the_replaced_atom_for_that_heat_from_its_element_eV": 0.0, "heat_of_solution_at_saturation_eV": 1.4, "change_of_volume_Å3_per_solute_atom": -6.5}, "structure": {"cell": {"a": 7.528, "c": 19.627}, "sites": [["Sc", "6b", 0, 0, 0], ["Rh", "18e", 0.3227, 0, 0.25], ["Si", "6a", 0, 0, 0.25], ["Si", "36f", 0.0115, 0.2016, 0.1366]], "relaxed_in": "r²SCAN", "starting_structure": "a measured one from the Crystallography Open Database"}, "ground_state": {"method": "r²SCAN", "program": "dft", "energy_above_hull_meV_per_atom": 2, "magnetic_order": "none"}, "notes_on_the_results": {"notes": ["Its heat of solution on Si2 is 1.08 eV, counted from α-rhombohedral B (space group R-3m). That is for the growth of the host that favours the solute most, with a chemical potential, counted from the element at 0 K, of 0.00 eV for Si, in equilibrium with elemental Si. The heat would be 1.44 eV on Si1. At saturation the heat on Si2 is 1.40 eV, with chemical potentials, counted from the elements at 0 K, of −0.32 eV for B and 0.00 eV for Si, in equilibrium with elemental Si, solid Rh₃Si₄ from the Materials Project, solid ScRhSi₂ from the Materials Project and solid ScB₂ from the Materials Project. The higher the heat at saturation, the less dissolves there. The other elements' sites weren't calculated, and may be cheaper.", "With the B on Si2, relaxing moves the nearest atoms: 3 Rh by 0.04 Å inwards on average; 5 Si by 0.07 Å inwards on average. The B ends 0.32 Å off the site, and as nearest neighbours has 5 Si at 2.23 to 2.86 Å and 3 Rh at 2.38 to 2.51 Å. By the cell's stress and the host's bulk modulus, each atom of B would shrink the crystal by 6.5 Å³, or 44% of a mean atom's volume. For the fixed cell's strain, 0.01 eV has been taken off its energy there. This state has no moments, and no run started with one on the solute.", "On Si1 the B would change the volume by −5.9 Å³, and has 6 Si at 2.30 to 2.95 Å and 3 Rh at 2.41 Å.", "No site between the atoms was calculated, and B usually prefers one in a metal. Each cell was relaxed again after the B had been pushed 0.3 Å off its place, so that no symmetry could hold it. That lowered the cell's energy by 0.06 eV for the lone B on Si1, and the results above are for that form. A lower form may still have been missed. Zero-point motion and the entropy of vibrations are left out."]}, "run_times": {"this_property": ["Choice of a supercell: 2 s on 16 vCPUs (AMD EPYC).", "r²SCAN single point, 9 runs: from 11 s (22 atoms, 448 k-points) to 4.8 min (88 atoms, 112 k-points) on 16 vCPUs, summing to 18 min.", "r²SCAN relaxation in a fixed cell, 7 runs (88 atoms, 3×3×3 k-mesh): from 43 s (5 steps) to 2.6 min (6 steps) on 16 vCPUs, summing to 13 min.", "Together these used 8.3 vCPU-hours.", "Its runs, timed or not, include those on the perfect crystal, but not any shared ones behind its elements' energies and its competing phases."]}}